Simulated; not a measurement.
{"formula": "PbInCrF6", "space_group": "P-31c", "property": "orbital make-up of the electronic states", "method": {"name": "r²SCAN+U (U = 1 eV on Cr), with Löwdin's projections of the states", "program": "our DFT code", "known_error": "In our tests on eleven compounds of Cr to Ni, VASP's U, which acts on other orbitals than our DFT code's, gave the d states 1 to 9 points more of the valence edge, in one made the lowest empty state another band's, and moved the d states' centre up by up to 0.4 eV and the anion's p down by up to 0.6 in the five where those were compared, while another choice of orbitals often changes a share by 10 to 60% of itself."}, "notes": ["Our DFT code projects the states on free atoms' orbitals, made orthogonal by Löwdin's method, and our own script averages over energy, so counts and shares are approximate.", "A shell's centre is the mean energy of the middle 80% of its filled states, over all its element's atoms, and its marks are the means around their 10% and 90% points. Its count includes its share of the bonds, so a formally empty shell has one too.", "What a shell has below the lowest energy that is counted, as in the 2s bands of N, O and F, is left out, so its count can be short.", "Energies are from the valence-band top, and states are counted down to −12 eV, or −17 for Pb 6s and In 5s. A shell may have gaps between its marks, so its centre is a mean and needn't be a level. Weight in a distant band can pull a mark far out, and the centre too.", "The U lowers the filled states of the shell that it acts on and raises the empty ones, so these figures depend on its size.", "The shares of the highest filled and the lowest empty state are means over any states that are degenerate with them. Those within 0.3 eV can differ, since a flatter band nearby can outweigh that state.", "The rest of the states lies in shells that aren't named, such as most elements' outer s, or in no orbital, as between the atoms. Most metals' empty p shells aren't projected on, so their neighbours' counts and shares take in part of that weight.", "These states are calculated without spin–orbit coupling, which would split In 5p and Pb 6p.", "The remaining notes are on the crystal's structure and ground state.", "In our tests on five chlorides and bromides, the gap in r²SCAN with a U was up to 1.5 eV too narrow. We have tested no fluoride, whose gap may be several eV too narrow.", "With spin–orbit coupling a gap in r²SCAN+U is usually too narrow, so it needn't be nearer the real one than the gap without.", "r²SCAN+U can choose the wrong magnetic order, or give one to a crystal that really has none."], "caution": "The crystal's structure or ground state is in some doubt; see the notes after the results.", "structure": {"cell": {"a": 6.104, "c": 9.119}, "sites": [["Pb", "2b", 0, 0, 0], ["In", "2c", "1/3", "2/3", 0.25], ["Cr", "2d", "2/3", "1/3", 0.25], ["F", "12i", 0.0878, 0.3967, 0.6289]], "relaxed_in": "r²SCAN+U (U = 1 eV on Cr)", "starting_structure": "a calculated one from the Alexandria database"}, "values": {"filled_shells": {"Pb 6s": {"electrons_per_atom": 1.9, "centre_eV": -6.62, "lower_mark_eV": -8.4, "upper_mark_eV": -2.8}, "Pb 6p": {"electrons_per_atom": 0.7, "centre_eV": -5.24, "lower_mark_eV": -6.3, "upper_mark_eV": -1.7}, "In 5s": {"electrons_per_atom": 1.8, "centre_eV": -1.33, "lower_mark_eV": -5.9, "upper_mark_eV": -0.1}, "In 5p": {"electrons_per_atom": 0.4, "centre_eV": -4.88, "lower_mark_eV": -6.6, "upper_mark_eV": -2.8}, "Cr 3d": {"electrons_per_atom": 3.9, "centre_eV": -3.15, "lower_mark_eV": -6.0, "upper_mark_eV": -1.3}, "F 2p": {"electrons_per_atom": 5.6, "centre_eV": -4.7, "lower_mark_eV": -6.1, "upper_mark_eV": -3.2}}, "shares_within_0.3_eV_of_the_valence_band_top_percent": {"In 5s": 59, "F 2p": 28, "Cr 3d": 7, "Pb 6p": 3, "the rest": 3}, "shares_within_0.3_eV_of_the_conduction_band_bottom_percent": {"Cr 3d": 42, "Pb 6p": 34, "F 2p": 11, "In 5p": 5, "In 5s": 1, "the rest": 8}, "shares_of_the_highest_filled_state_percent": {"In 5s": 59, "F 2p": 30, "Cr 3d": 9, "the rest": 2}, "shares_of_the_lowest_empty_state_percent": {"Pb 6p": 42, "Cr 3d": 32, "F 2p": 10, "In 5p": 6, "In 5s": 1, "the rest": 8}, "other_spins_edge_below_the_valence_band_top_eV": 0.19, "other_spins_edge_above_the_conduction_band_bottom_eV": 0.17, "top_and_bottom_have_opposite_spins": false}, "ground_state": {"method": "r²SCAN+U", "program": "our DFT code", "energy_above_hull_meV_per_atom": 90, "magnetic_order": "ferromagnetic", "kind_of_order_is_decided_in_this_method": false}, "notes_on_the_results": {"notes": ["The remaining notes are on the crystal's structure and ground state.", "The magnetic order is undecided, since the lowest states are too close to rank with confidence.", "The gap depends on the order: in r²SCAN+U and on the same k-points, another state, with opposed spins and no net moment, has a gap that is 0.17 eV wider."]}, "run_times": {"this_property": ["Our DFT code, r²SCAN+U single point with density of states (18 atoms, 75 k-points, 726-point k-mesh for the density of states, spin-polarised): 46 s on 16 vCPUs (Intel Xeon)."]}}